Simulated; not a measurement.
{"material": "amorphous B₄₁Si₄₀Ti₁₉ oxide", "nominal_atomic_percent": {"B": 14.67, "O": 64.22, "Si": 14.31, "Ti": 6.8}, "how_its_cells_were_made": "The learned potential PET-MAD-S 1.6 cooled 6 melts of about 100 atoms (starting temperature 4200 to 4300 K) at 110 to 120 K/ps, with its pressure corrected to DFT's, to 45% of their starting temperature, and then to 300 K in a few ps. VASP, in r²SCAN+rVV10 without spin, then relaxed each glass's atoms and volume at 0 K. Springs kept the hot anions from pairing. So fast a quench leaves more disorder than a real glass has, and the composition may really crystallise or unmix.", "cells": 6, "density": {"method": "The volume that VASP's r²SCAN+rVV10 gave after the learned potential's quench.", "known_error": "It was 4% from the measured density (root mean square) in 45 oxide glasses and dense films.", "g_per_cm3": 2.35}, "thermal_conductivity": {"method": "Calculated by the harmonic theory of Allen and Feldman, in r²SCAN+rVV10 without spin, by our plane-wave PAW DFT code. That relaxed each cell's atoms again at its volume, to 0.003 eV/Å, and found its force constants by perturbation theory, at 500 eV and Γ. They were interpolated to 4×4×4 wavevectors, with the long-ranged forces of the Born charges. A mode's diffusivity sums its couplings to the others by the heat flux, and we gave that sum's delta function a Gaussian's standard deviation of 1.6 to 1.7 meV, which is four spacings of the lower half of the modes. The modes have Bose–Einstein statistics, and the structure is frozen at every temperature. Anharmonicity, the long free paths of sound waves, any electrons' heat and a film's interfaces are left out.", "known_error": "It usually reads low, and it failed its check on films. For about 55 bulk oxide glasses at room temperature, it gave a median 0.8 of the measured value, and 0.65 to 1.1 for eight in ten. About a quarter of those were measured as diffusivities, which we multiplied by our own heat capacities. For 19 oxide and nitride films the median was 0.8 too, but that range was 0.5 to 1.6, and it predicted the changes between one laboratory's films no better than assuming none. In–Zn and In–Ga–Zn oxides read 0.45 to 0.75, and no oxide of Hf or Zr could be checked. Other temperatures are nearly unchecked, and the cold values can be much lower still, as Si₃N₄'s was at 100 K.", "numerical_tests": "In tests on three to fourteen oxide cells each, other k-points, a higher cutoff or HSE06 moved the value at 300 K by under 2%. Twice the atoms moved Al₂O₃'s by 2%, and SiO₂'s by −1 ± 8%. VASP's force constants, with our own sum, agreed within 3% in two cells.", "cautions": ["Some of these results are doubtful; see the notes after them."], "at_300_k_w_per_m_k": 0.7, "its_standard_error_over_the_cells": 0.02, "by_cell_at_300_k_w_per_m_k": {"1": 0.628, "2": 0.72, "3": 0.701, "4": 0.73, "5": 0.697, "6": 0.724}, "thermal_diffusivity_at_300_k_mm2_per_s": 0.392, "by_temperature_w_per_m_k": {"100 K": 0.379, "150 K": 0.501, "200 K": 0.586, "250 K": 0.65, "300 K": 0.7, "400 K": 0.773, "500 K": 0.822, "600 K": 0.856}, "notes_on_the_results": {"cautions": ["In cells 1, 4 and 6, some interpolated modes away from Γ are imaginary, and are left out."]}}, "minimum_thermal_conductivity": {"method": "Cahill and Pohl's formula, for comparison, with the speeds of sound from Voigt's averages of VASP's r²SCAN+rVV10 elastic constants. For those a learned potential proposed how the ions follow a strain.", "known_error": "For about 75 oxides and nitrides, the value at 300 K was a median 1.0 times the measured one, and 0.7 to 1.6 for eight in ten. Such cells' Young's moduli average about a fifth under the measured ones, so the speeds are probably a tenth low.", "longitudinal_and_transverse_speeds_km_per_s": [4.56, 2.7], "at_300_k_w_per_m_k": 0.89, "at_high_temperature_w_per_m_k": 0.98}, "thermodynamics": {"method": "Our harmonic sums over the same r²SCAN+rVV10 modes of our DFT code, at constant volume.", "known_error": "They weren't checked against measurements. They leave out anharmonicity, expansion, the glass transition and the configurational entropy.", "heat_capacity_j_per_g_k": {"100 K": 0.292, "150 K": 0.438, "200 K": 0.562, "250 K": 0.668, "300 K": 0.759, "400 K": 0.9, "500 K": 1.0, "600 K": 1.07}, "vibrational_entropy_at_300_k_j_per_k_and_mole_of_atoms": 14.8, "zero_point_energy_mev_per_atom": 108.0}, "vibrations": {"method": "Our sums over the same harmonic r²SCAN+rVV10 modes and Allen–Feldman diffusivities of our DFT code, with the cells pooled. A participation ratio is 1 where all atoms share a mode's energy equally.", "known_error": "They weren't checked against measurements. In four cells of various glasses, VASP's wavenumbers agreed within about 5 cm⁻¹ (root mean square). So small a cell describes the lowest band poorly, and overstates a localised mode's participation ratio.", "columns": ["per cent of the modes", "their mean diffusivity in mm²/s", "per cent of the conductivity at 300 K", "their mean participation ratio at Γ", "per cent of the infrared intensity at Γ, by the Born charges of every cell"], "by_wavenumber_per_cm": {"0 to 100": [7.8, 0.725, 24.3, 0.46, 0.1], "100 to 200": [12.1, 0.539, 27.4, 0.44, 0.3], "200 to 300": [11.3, 0.424, 18.8, 0.41, 1.0], "300 to 400": [10.3, 0.307, 11.0, 0.39, 3.3], "400 to 500": [9.1, 0.236, 6.5, 0.38, 5.6], "500 to 600": [6.2, 0.206, 3.2, 0.33, 3.5], "600 to 700": [9.1, 0.196, 3.7, 0.26, 7.2], "700 to 800": [5.9, 0.188, 1.8, 0.25, 6.1], "800 to 900": [4.4, 0.142, 0.8, 0.18, 6.7], "900 to 1000": [5.1, 0.167, 0.8, 0.16, 13.4], "1000 to 1100": [4.9, 0.167, 0.6, 0.13, 11.5], "1100 to 1200": [4.4, 0.15, 0.4, 0.14, 8.7], "1200 to 1300": [2.6, 0.171, 0.2, 0.09, 11.5], "1300 to 1400": [3.8, 0.267, 0.3, 0.12, 13.3], "1400 to 1500": [2.8, 0.248, 0.1, 0.1, 6.9], "1500 to 1600": [0.3, 0.193, 0.0, 0.03, 1.0]}}, "dielectric_response": {"method": "Perturbation theory in r²SCAN+rVV10 by our DFT code, on a shifted 2×2×2 mesh, with the ions' part from the harmonic modes at Γ. One soft mode can dominate that part in a cell, so these are medians over every cell.", "known_error": "These weren't themselves checked against measurements. In 356 oxide cells both constants were a median 2% above those of a method in VASP, whose static constant erred by about 25% against measured oxides. That one was 1.6 to 1.8 times too high for five of nine films with much La or Zr, and only 0.4 to 0.6 of the four highest measured constants, those of Nb₂O₅, SrTa₂O₆, LaLuO₃ and a bismuth borate.", "electronic_dielectric_constant": 2.57, "static_dielectric_constant": 5.14, "mean_born_charges_e": {"B": 2.39, "O": -1.73, "Si": 3.48, "Ti": 3.92}}, "run_times": ["r²SCAN+rVV10 relaxation, perturbation theory with a field and Allen–Feldman sums in our DFT code, 6 runs (98 to 103 atoms): 293 to 468 s each on 16 vCPUs (AMD EPYC)."]}